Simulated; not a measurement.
{"formula": "TaNbSi4", "space_group": "C2/m", "property": "Bader charges", "method": {"name": "r²SCAN, with Bader's analysis of the density", "program": "our DFT code", "known_error": "In our tests on over 100 crystals, our DFT code's and VASP's mean charges of an element differed by 0.01 e in the median, and by about 0.3 e at most, in perchlorates, where our DFT code's match a calculation with all the electrons."}, "notes": ["A Bader charge is not an oxidation state: in a salt it's usually smaller, and in an alloy it also counts how the atoms share the space.", "Our own script averages the atoms' charges, and gives any maximum of the density on a bond between two like atoms of a non-metal or metalloid to those atoms.", "Electrons between the atoms, as in an electride, count as an atom's unless the density has a maximum there.", "The values leave out spin–orbit coupling."], "structure": {"cell": {"a": 8.811, "b": 3.269, "c": 6.539, "beta": 111.78}, "sites": [["Ta", "2a", 0, 0, 0], ["Nb", "2c", 0, 0, 0.5], ["Si", "4i", 0.3313, 0, 0.1661], ["Si", "4i", 0.3315, 0, 0.6654]], "relaxed_in": "r²SCAN", "starting_structure": "a calculated one from the Alexandria database"}, "values": {"mean_charges_e": {"Ta": 0.94, "Nb": 0.91, "Si": -0.46}, "mean_basin_volumes_Å3": {"Ta": 14.0, "Nb": 13.6, "Si": 15.0}}, "ground_state": {"method": "r²SCAN", "program": "our DFT code", "energy_above_hull_meV_per_atom": 100, "magnetic_order": "none"}, "run_times": {"this_property": ["Our DFT code, r²SCAN single point with Bader charges (6 atoms, 972 k-points): 25 s on 4 vCPUs (AMD EPYC)."]}}